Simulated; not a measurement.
{"formula": "Pt2AuIn", "space_group": "Pmmm", "property": "Bader charges", "method": {"name": "r²SCAN, with Bader's analysis of the density", "program": "our DFT code", "known_error": "In our tests on over 100 crystals, our DFT code's and VASP's mean charges of an element differed by 0.01 e in the median, and by about 0.3 e at most, in perchlorates, where our DFT code's match a calculation with all the electrons."}, "notes": ["A Bader charge is not an oxidation state: in a salt it's usually smaller, and in an alloy it also counts how the atoms share the space.", "Our own script averages the atoms' charges, and gives any maximum of the density on a bond between two like atoms of a non-metal or metalloid to those atoms.", "Electrons between the atoms, as in an electride, count as an atom's unless the density has a maximum there.", "The values leave out spin–orbit coupling."], "structure": {"cell": {"a": 3.001, "b": 3.823, "c": 5.877}, "sites": [["Pt", "2q", 0, 0, 0.2529], ["Au", "1f", 0.5, 0.5, 0], ["In", "1h", 0.5, 0.5, 0.5]], "relaxed_in": "r²SCAN", "starting_structure": "a calculated one from the Alexandria database"}, "values": {"mean_charges_e": {"Pt": -0.45, "Au": -0.11, "In": 1.01}, "mean_basin_volumes_Å3": {"Pt": 18.3, "Au": 17.1, "In": 13.7}}, "ground_state": {"method": "r²SCAN", "program": "our DFT code", "energy_above_hull_meV_per_atom": 78, "magnetic_order": "none"}, "notes_on_the_results": {"notes": ["The remaining notes are on the crystal's structure and ground state.", "Another structure of this formula, one built by analogy with a form of Pt₂CuIn, in space group P4/mmm, lies 67 meV per atom below the crystal."]}, "run_times": {"this_property": ["Our DFT code, r²SCAN single point with Bader charges (4 atoms, 3,120 k-points): 53 s on 4 vCPUs (Intel Xeon)."]}}